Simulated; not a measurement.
{"formula": "Na2SrThBr8", "space_group": "P2/m", "property": "electric field gradients and quadrupole couplings", "method": {"name": "r²SCAN+rVV10", "program": "dft", "known_error": "In our tests on 74 crystals, 83 quadrupole couplings of various elements lay typically 10% from the measured ones, and within 25% four times in five, though small ones can be far off."}, "notes": ["The gradients are for atoms at rest. Vzz is the tensor's principal value of largest size. A coupling is the size of eQVzz/h, for the isotope's tabulated quadrupole moment Q (Stone, IAEA, INDC(NDS)-0833, 2021). A site's number counts its element's sites in the structure's order.", "Spin–orbit coupling is left out, which can move the gradients at and beside Th. In our tests it moved some heavy elements' by next to nothing, and Bi's in Bi₂Se₃ by over half.", "We haven't compared a gradient at Th with measurement, so the known error doesn't cover it.", "The remaining notes are on the crystal's structure and ground state.", "The gap of a halide in r²SCAN+rVV10 is typically 25 to 35% too narrow, by our tests.", "With spin–orbit coupling a gap in r²SCAN+rVV10 is usually too narrow, so it needn't be nearer the real one than the gap without."], "structure": {"cell": {"a": 6.624, "b": 8.941, "c": 6.95, "beta": 91.86}, "sites": [["Na", "2i", 0, 0.2374, 0], ["Sr", "1g", 0.5, 0, 0.5], ["Th", "1h", 0.5, 0.5, 0.5], ["Br", "2m", 0.2381, 0, 0.1543], ["Br", "2n", 0.2455, 0.5, 0.1643], ["Br", "4o", 0.2568, 0.269, 0.6551]], "relaxed_in": "r²SCAN+rVV10", "starting_structure": "a calculated one from the Alexandria database"}, "values": {"sites": {"Na": {"Vzz_1e21_V_per_m2": 0.56, "asymmetry": 0.25, "isotope": "23Na", "quadrupole_coupling_size_MHz": 1.4, "highest_NQR_line_MHz": 0.709}, "Sr": {"Vzz_1e21_V_per_m2": -8.19, "asymmetry": 0.41, "isotope": "87Sr", "quadrupole_coupling_size_MHz": 60.4, "highest_NQR_line_MHz": 9.93}, "Th": {"Vzz_1e21_V_per_m2": 7.31, "asymmetry": 0.74, "isotope": "229Th", "quadrupole_coupling_size_MHz": 549, "highest_NQR_line_MHz": 152}, "Br1": {"Vzz_1e21_V_per_m2": -5.31, "asymmetry": 0.13, "Vzz_axis": "at 77° to its shortest bond (to Na)", "isotope": "79Br", "quadrupole_coupling_size_MHz": 39.6, "highest_NQR_line_MHz": 19.9}, "Br2": {"Vzz_1e21_V_per_m2": 8.81, "asymmetry": 0.57, "Vzz_axis": "towards a neighbouring Th", "isotope": "79Br", "quadrupole_coupling_size_MHz": 65.8, "highest_NQR_line_MHz": 34.6}, "Br3": {"Vzz_1e21_V_per_m2": -9.54, "asymmetry": 0.55, "Vzz_axis": "at 87° to its shortest bond (to Th)", "isotope": "79Br", "quadrupole_coupling_size_MHz": 71.2, "highest_NQR_line_MHz": 37.3}}}, "ground_state": {"method": "r²SCAN+rVV10", "program": "dft", "energy_above_hull_meV_per_atom": 67, "magnetic_order": "none"}, "notes_on_the_results": {"notes": ["By Löwdin's projections, Br1's p orbital along the axis of Vzz holds 1.91 electrons, and the two across it 1.87 each on average; Br2's p orbital along the axis of Vzz holds 1.73 electrons, and the two across it 1.86 each on average; Br3's p orbital along the axis of Vzz holds 1.85 electrons, and the two across it 1.76 each on average. These counts move charge from anions to cations, so they compare only between sites with like neighbours, and to about 0.03 electron. In our tests an imbalance of under 0.2 electron followed the gradient poorly."]}, "run_times": {"this_property": ["r²SCAN+rVV10 single point with electric field gradients (12 atoms, 96 k-points): 20 s on 16 vCPUs (Intel Xeon).", "r²SCAN+rVV10 single point (12 atoms, 96 k-points): 21 s on 16 vCPUs (Intel Xeon).", "Together these used 11 vCPU-minutes."]}}